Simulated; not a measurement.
{"series": "Al adatoms on Ti(0001), under strain", "what_changes": "the biaxial strain", "about": "These values are gathered from the members' own records, and the series may have further members that aren't given here. A pair of members is compared in the methods that have both. The methods disagree on it if two put it in opposite orders, each by more than any stated margin, and it's otherwise too close to tell if one is within that margin. Signs are counted likewise. A percentage is null where the mean size is within the margin. Agreement between methods doesn't show that they're right.", "quantities": [{"quantity": "barrier for hopping, in the easiest direction, in eV", "methods_and_checks": [{"for": ["3% of biaxial compression", "1.5% of biaxial compression", "1.5% of biaxial tension", "3% of biaxial tension"], "about": "Plane-wave PAW in the DFT code. Sites and paths were searched on a learned potential that was corrected to each member's first method, and were converged in every semilocal one, while any hybrid's values are single points. A barrier for hopping is the highest saddle on the lowest route that was found from the adatom's lowest site to a copy of it, less that site's energy. On flat faces, mostly of metals, r²SCAN+rVV10's barriers have a median error of 26% against 87 measurements, which misses our mark of 20%. No strained, capped, alloyed or partly covered metal was among them."}, {"for": ["no strain"], "about": "Plane-wave PAW in the DFT code. Sites and paths were searched on a learned potential that was corrected to each member's first method, and were converged in every semilocal one, while any hybrid's values are single points. A barrier for hopping is the highest saddle on the lowest route that was found from the adatom's lowest site to a copy of it, less that site's energy. On flat faces, mostly of metals, r²SCAN+rVV10's barriers have a median error of 26% against 87 measurements, which misses our mark of 20%."}], "members": [{"member": "3% of biaxial compression", "note": "Its own record lists a doubt.", "PBEsol": 0.029, "r²SCAN+rVV10": 0.152, "RPBE": 0.019}, {"member": "1.5% of biaxial compression", "note": "Its own record lists a doubt.", "PBEsol": 0.03, "r²SCAN+rVV10": 0.086, "RPBE": 0.057}, {"member": "no strain", "note": "Its own record lists a doubt.", "PBEsol": 0.054, "r²SCAN+rVV10": 0.027, "RPBE": 0.089}, {"member": "1.5% of biaxial tension", "PBEsol": 0.07, "r²SCAN+rVV10": 0.008, "RPBE": 0.105}, {"member": "3% of biaxial tension", "note": "Its own record lists a doubt.", "PBEsol": 0.076, "r²SCAN+rVV10": 0.031, "RPBE": 0.112}], "agreement": {"margin": 0.02, "all methods": {"on_each_member's_sign": {"agree": 3, "disagree": 0, "too_close_to_tell": 2}, "on_each_pair's_order": {"agree": 0, "disagree": 7, "too_close_to_tell": 3}}, "r²SCAN+rVV10 against PBEsol": {"on_each_member's_sign": {"agree": 4, "disagree": 0, "too_close_to_tell": 1}, "on_each_pair's_order": {"agree": 0, "disagree": 6, "too_close_to_tell": 4}, "mean_difference": 0.009, "mean_absolute_difference_as_percent_of_the_mean_size": 120.8, "mean_absolute_difference_in_changes_between_members_as_percent_of_their_mean_size": 351.5}, "RPBE against PBEsol": {"on_each_member's_sign": {"agree": 4, "disagree": 0, "too_close_to_tell": 1}, "on_each_pair's_order": {"agree": 7, "disagree": 0, "too_close_to_tell": 3}, "mean_difference": 0.0246, "mean_absolute_difference_as_percent_of_the_mean_size": 55.2, "mean_absolute_difference_in_changes_between_members_as_percent_of_their_mean_size": 74.6}}}, {"quantity": "adsorption energy, in eV", "methods_and_checks": ["Plane-wave PAW in the DFT code. Sites and paths were searched on a learned potential that was corrected to each member's first method, and were converged in every semilocal one, while any hybrid's values are single points. An adsorption energy is from the clean slab and the free atom, and is negative where the atom binds. Against 26 measured adsorption energies of metal atoms, nearly all on metals, r²SCAN+rVV10's median error is 26% (0.53 eV; always guessing the measured median gives 15%), and it binds too strongly in 21. That misses our mark of 10%."], "members": [{"member": "3% of biaxial compression", "note": "Its own record lists a doubt.", "PBEsol": -4.104, "r²SCAN+rVV10": -3.97, "RPBE": -3.334}, {"member": "1.5% of biaxial compression", "note": "Its own record lists a doubt.", "PBEsol": -3.991, "r²SCAN+rVV10": -3.814, "RPBE": -3.293}, {"member": "no strain", "note": "Its own record lists a doubt.", "PBEsol": -3.92, "r²SCAN+rVV10": -3.688, "RPBE": -3.258}, {"member": "1.5% of biaxial tension", "PBEsol": -3.875, "r²SCAN+rVV10": -3.6, "RPBE": -3.216}, {"member": "3% of biaxial tension", "note": "Its own record lists a doubt.", "PBEsol": -3.825, "r²SCAN+rVV10": -3.556, "RPBE": -3.179}], "agreement": {"margin": 0.02, "all methods": {"on_each_member's_sign": {"agree": 5, "disagree": 0}, "on_each_pair's_order": {"agree": 10, "disagree": 0}}, "r²SCAN+rVV10 against PBEsol": {"on_each_member's_sign": {"agree": 5, "disagree": 0}, "on_each_pair's_order": {"agree": 10, "disagree": 0}, "mean_difference": 0.217, "mean_absolute_difference_as_percent_of_the_mean_size": 5.5, "mean_absolute_difference_in_changes_between_members_as_percent_of_their_mean_size": 55.5}, "RPBE against PBEsol": {"on_each_member's_sign": {"agree": 5, "disagree": 0}, "on_each_pair's_order": {"agree": 10, "disagree": 0}, "mean_difference": 0.687, "mean_absolute_difference_as_percent_of_the_mean_size": 17.4, "mean_absolute_difference_in_changes_between_members_as_percent_of_their_mean_size": 42.6}}}]}